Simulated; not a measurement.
{"formula": "Er2Sn2O7", "space_group": "Fd-3m", "property": "orbital make-up of the electronic states", "method": {"name": "r²SCAN, with Löwdin's projections of the states", "program": "our DFT code", "known_error": "In our tests on 61 crystals, our DFT code and VASP agreed within 0.05 eV on a centre and 1 point on a share nine times in ten, but another choice of orbitals often changes a share by 10 to 60% of itself, and typically moves a centre by 0.1 eV, or by 0.3 for an early metal's d and 0.7 for a metal's p."}, "notes": ["Our DFT code projects the states on free atoms' orbitals, made orthogonal by Löwdin's method, and our own script averages over energy, so counts and shares are approximate.", "A shell's centre is the mean energy of the middle 80% of its filled states, over all its element's atoms, and its marks are the means around their 10% and 90% points. Its count includes its share of the bonds, so a formally empty shell has one too.", "What a shell has below the lowest energy that is counted, as in the 2s bands of N, O and F, is left out, so its count can be short.", "Energies are from the valence-band top, and states are counted down to −12 eV, or −17 for Sn 5s. A shell may have gaps between its marks, so its centre is a mean and needn't be a level. Weight in a distant band can pull a mark far out, and the centre too.", "The shares of the highest filled and the lowest empty state are means over any states that are degenerate with them. Those within 0.3 eV can differ, since a flatter band nearby can outweigh that state.", "The d shell of Er is wide enough to take in part of the neighbours' states, so its weight in the filled states can be too high.", "These states are calculated without spin–orbit coupling, which would split Sn 5p.", "The remaining notes are on the crystal's structure and ground state.", "Er is calculated as trivalent, with its 4f electrons held in the core, so their moment and levels are left out. Its PAW file is pslibrary's, regenerated with an added f projector that was set by agreement with VASP.", "The gap in r²SCAN is usually too narrow, but the 4f levels that are left out, above all Pr's and Tb's, can really lie inside a wide gap, and make the real one narrower still.", "The ground state's values with spin–orbit coupling are our DFT code's without it, plus the changes that VASP finds in r²SCAN, since our DFT code can't add it with our PAW files that hold 4f electrons in the core."], "caution": "Some of these results are doubtful; see the notes after them.", "structure": {"origin_choice": 2, "cell": {"a": 10.328}, "sites": [["Er", "16c", 0, 0, 0], ["Sn", "16d", 0.5, 0.5, 0.5], ["O", "8a", 0.125, 0.125, 0.125], ["O", "48f", 0.4105, 0.125, 0.125]], "relaxed_in": "r²SCAN", "starting_structure": "a calculated one from the Materials Project"}, "values": {"filled_shells": {"Er 5d": {"electrons_per_atom": 1.1, "centre_eV": -2.57, "lower_mark_eV": -4.3, "upper_mark_eV": -1.1}, "Sn 5s": {"electrons_per_atom": 0.6, "centre_eV": -6.22, "lower_mark_eV": -8.2, "upper_mark_eV": -3.9}, "Sn 5p": {"electrons_per_atom": 0.9, "centre_eV": -3.7, "lower_mark_eV": -5.1, "upper_mark_eV": -1.7}, "O 2p": {"electrons_per_atom": 5.0, "centre_eV": -2.16, "lower_mark_eV": -4.7, "upper_mark_eV": -0.6}}, "shares_within_0.3_eV_of_the_valence_band_top_percent": {"O 2p": 96, "Er 5d": 1, "the rest": 3}, "shares_within_0.3_eV_of_the_conduction_band_bottom_percent": {"Sn 5s": 32, "O 2p": 16, "Er 5d": 1, "Sn 5p": 1, "the rest": 49}, "shares_of_the_highest_filled_state_percent": {"O 2p": 96, "Er 5d": 1, "the rest": 2}, "shares_of_the_lowest_empty_state_percent": {"Sn 5s": 32, "O 2p": 13, "Er 5d": 1, "the rest": 53}}, "ground_state": {"method": "r²SCAN", "program": "our DFT code", "energy_above_hull_meV_per_atom": 0, "magnetic_order_without_4f_moments": "none"}, "notes_on_the_results": {"notes": ["The rest of the states lies in shells that aren't named, such as most elements' outer s, or in no orbital, as between the atoms. At the conduction-band bottom it is so large that the named shells are a poor description. Most metals' empty p shells aren't projected on, so their neighbours' counts and shares take in part of that weight."]}, "run_times": {"this_property": ["Our DFT code, r²SCAN single point with density of states (22 atoms, 5×5×5 k-mesh, 10×10×10 k-mesh for the density of states): 18 s on 16 vCPUs (AMD EPYC)."]}}